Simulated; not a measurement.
{"formula": "Sr2Pt4AgIn3", "space_group": "P-4m2", "property": "electric field gradients and quadrupole couplings", "method": {"name": "r²SCAN", "program": "dft", "known_error": "These runs use's own PAW data, which differ from the ground state's."}, "notes": ["The gradients are for atoms at rest. Vzz is the tensor's principal value of largest size. A coupling is the size of eQVzz/h, for the isotope's tabulated quadrupole moment Q (Stone, IAEA, INDC(NDS)-0833, 2021). A site's number counts its element's sites in the structure's order.", "Spin–orbit coupling is left out, which can move the gradients at and beside Pt and In. In our tests it moved some heavy elements' by next to nothing, and Bi's in Bi₂Se₃ by over half."], "caution": "Some of these results are doubtful; see the notes after them.", "values": {"sites": {"Sr": {"Vzz_1e21_V_per_m2": 3.7, "asymmetry": 0.36, "isotope": "87Sr", "quadrupole_coupling_size_MHz": 27.3, "highest_NQR_line_MHz": 4.5}, "Pt1": {"Vzz_1e21_V_per_m2": 6.12, "asymmetry": 0.0, "Vzz_axis": "along c"}, "Pt2": {"Vzz_1e21_V_per_m2": 5.73, "asymmetry": 0.0, "Vzz_axis": "along c"}, "Pt3": {"Vzz_1e21_V_per_m2": -16.9, "asymmetry": 0.1, "Vzz_axis": "along c (towards a neighbouring In)"}, "Ag": {"Vzz_1e21_V_per_m2": 0.31, "asymmetry": 0.0}, "In1": {"Vzz_1e21_V_per_m2": -4.84, "asymmetry": 0.0, "isotope": "115In", "quadrupole_coupling_size_MHz": 90.3, "highest_NQR_line_MHz": 15.1}, "In2": {"Vzz_1e21_V_per_m2": -11.9, "asymmetry": 0.03, "isotope": "115In", "quadrupole_coupling_size_MHz": 222, "highest_NQR_line_MHz": 37.1}}}, "structure": {"cell": {"a": 4.322, "c": 11.99}, "sites": [["Sr", "2g", 0, 0.5, 0.2608], ["Pt", "1a", 0, 0, 0], ["Pt", "1b", 0.5, 0.5, 0], ["Pt", "2g", 0, 0.5, 0.6457], ["Ag", "1c", 0.5, 0.5, 0.5], ["In", "1d", 0, 0, 0.5], ["In", "2g", 0, 0.5, 0.8676]], "relaxed_in": "r²SCAN", "starting_structure": "a calculated one from the Alexandria database"}, "ground_state": {"method": "r²SCAN", "program": "dft", "energy_above_hull_meV_per_atom": 57, "magnetic_order": "none"}, "notes_on_the_results": {"notes": ["By Löwdin's projections in the DFT code, Pt1's d orbitals hold 9.09 electrons, and dxy + dx²−y² − (dxz + dyz)/2 − dz² is −0.05, with z along the axis of Vzz; Pt2's d orbitals hold 9.09 electrons, and dxy + dx²−y² − (dxz + dyz)/2 − dz² is −0.05, with z along the axis of Vzz; Pt3's d orbitals hold 9.20 electrons, and dxy + dx²−y² − (dxz + dyz)/2 − dz² is +0.08, with z along the axis of Vzz. These counts move charge from anions to cations, so they compare only between sites with like neighbours, and to about 0.03 electron. A positive imbalance makes Vzz more positive, but uneven p orbitals, which aren't counted, often outweigh it.", "The gradient at Pt1, Pt2 and Pt3 is what is left of large parts that cancel.", "At Sr, Ag, In1 and In2, a coarser mesh of k-points may change the gradient by up to a quarter, or by 0.04 × 10²¹ V/m² where it is small.", "We haven't compared a gradient at Pt1, Pt2 and Pt3 with measurement, so the known error doesn't cover it."]}, "run_times": {"this_property": ["r²SCAN single point with electric field gradients (10 atoms, 1,800 k-points): 96 s on 4 vCPUs (Intel Xeon).", "r²SCAN single point with electric field gradients on a coarser k-mesh as a check (10 atoms, 864 k-points): 2.1 min on 4 vCPUs (Intel Xeon).", "r²SCAN single point (10 atoms, 384 k-points): 32 s on 4 vCPUs (Intel Xeon).", "Together these used 17 vCPU-minutes."]}}